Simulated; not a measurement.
{"material": "amorphous SiO₂/largely crystalline HfO₂ with an oxide layer of 50% Ca and 50% Sr", "family": "dipole layers between amorphous silica and largely crystalline hafnia", "design": {"dopant": "Sr", "codopant": "Ca", "share": 50}, "added_cations_1e14_per_cm2": {"Ca": 3.63, "Sr": 3.63}, "method": "Learned potentials made this structure. NEP89 quenched the two films, and PET-MAD relaxed them, and then, with every mass set to 25 u, melted the middle of the stack at 5000 K, held it at 3200 K for 4.5 ps, cooled it to 1400 K in 9 ps and then to 100 K, and relaxed it. r²SCAN at 500 eV (PAW, Γ point, dipole correction) then relaxed it for up to 12 steps, towards 0.12 eV/Å. Atoms tagged 0 stayed where the potentials put them, and those tagged 2 moved as one body. The undoped stacks' and crystalline oxides' values were calculated beforehand in the DFT code, with the same PAW files. A threshold shift is the vacuum step of a blank, which is the same stack with a layer of HfO₂, less this stack's.", "check_against_measurements": "This method missed its check: for six elements, differences between mean shifts were 0.32 V off, where 0.25 was allowed and predicting no change gives 0.44. That supports a large change's direction, and not its size. The other quantities are unchecked. No measured shift was compared for Ca. Measured with Sr alone, in other stacks: the most negative of five caps of unknown dose (Kirsch et al., Applied Physics Letters, 2008), whose shifts were 0.25 to 0.6 V in size (Sivasubramani et al., VLSI Symposium 2007).", "limits": "There is no silicon channel, gate metal or fixed charge, and the layer was put at the interface by hand. The potentials have no explicit long-range electrostatics. PET-MAD's energies favour large dipoles more than r²SCAN's do, so it probably exaggerates differences between layers. The slab's free faces can set its gap. The melt's height is fixed by an assumed volume for each oxide, which the added thickness mostly repeats.", "note": "This is one small glass. Its step scatters from glass to glass by 0.6 to 1.2 V, depending on the layer, so only the mean of many is a prediction. A state's shares are as the DFT code divides it among the atoms, and another division would give other shares.", "zero_of_the_shifts": "The blank only adds HfO₂ to HfO₂, which should shift nothing, yet its vacuum step lies 0.26 ± 0.05 V from that of the stack with no layer, for an unknown cause. So the zero of these shifts is unsure by about that much, and those from the blank were mostly more negative than the measured ones.", "threshold_shift_of_all_cells_V": {"mean": -1.178, "standard_error": 0.075, "cells": 127, "mean_from_the_stack_with_no_layer": -0.917}, "r2SCAN": {"vacuum_step_hafnia_less_silica_eV": -0.096, "slab_gap_eV": 3.731, "highest_filled_state_shares": {"O": 0.94, "Si": 0.0, "Hf": 0.05, "Ca": 0.01, "Sr": 0.0}, "lowest_empty_state_shares": {"O": 0.62, "Si": 0.15, "Hf": 0.03, "Ca": 0.09, "Sr": 0.1}, "threshold_shift_V": -1.544, "largest_force_left_eV_per_angstrom": 0.084, "dopants": {"Ca": {"effective_coordination_number": 4.46, "oxygen_bond_angstrom": 2.34, "share_of_its_oxygens_on_Si": 0.5, "share_of_its_oxygens_on_Hf": 0.56}, "Sr": {"effective_coordination_number": 5.04, "oxygen_bond_angstrom": 2.566, "share_of_its_oxygens_on_Si": 0.45, "share_of_its_oxygens_on_Hf": 0.65}}, "Si_O_Si_bridges": 43, "oxygens_on_one_Si": 10, "O_O_bonds": 0}, "HSE06_on_that_structure": {"vacuum_step_hafnia_less_silica_eV": -0.204, "slab_gap_eV": 4.725}, "structure_from_the_learned_potentials": {"cell_angstrom": [10.5, 10.5, 29.0], "elements": "O O Si O Si O Si O O O O Si O Si O O Si O O O O O O Si O O O O Si O O O Si Si Si O O Si O O Si O Si O O Si Si O O Si O Si Si O Si Si O O O O O O O O O O O Si O O Si Si O O Hf Hf O O O Hf Hf O O O O Hf Hf O Hf O Hf Hf O O O O O O O Hf Hf O O O O O O O O O Hf Hf O O O Hf Hf O O Hf O Hf O O O O Hf O Hf Hf O Hf Hf O O O O O Hf O Hf O O O O Ca O O Sr Ca O Sr Ca Ca O Sr Sr O O O", "tags": "0000110011101101010100000011000010000101101100111010111101000110010010101112212211121221222121112122111121111221121212222122211122211222121212211111111111111111", "positions_angstrom": [[2.664, 7.051, 7.552], [5.564, 3.476, 8.024], [6.219, 0.589, 7.054], [2.446, 10.055, 8.964], [3.644, 5.586, 13.002], [5.769, 0.443, 10.445], [6.163, 3.412, 6.523], [1.375, 8.033, 5.519], [8.118, 8.973, 14.522], [6.654, 6.757, 10.209], [9.785, 8.33, 11.767], [8.824, 4.387, 7.341], [5.267, 8.683, 11.435], [6.27, 3.193, 11.454], [7.292, 1.156, 8.166], [0.291, 5.757, 11.531], [5.41, 6.345, 6.03], [4.008, 7.087, 9.892], [6.736, 7.254, 5.72], [0.23, 10.171, 10.102], [0.376, 8.959, 7.771], [8.032, 5.595, 8.021], [9.531, 3.603, 8.581], [0.558, 3.048, 8.603], [3.46, 4.846, 8.602], [6.916, 9.828, 6.319], [2.878, 6.695, 13.838], [7.424, 2.433, 10.525], [0.179, 8.973, 6.172], [4.008, 6.889, 5.336], [3.392, 2.081, 8.624], [5.607, 4.732, 5.706], [1.243, 4.386, 11.488], [7.649, 8.38, 6.511], [3.836, 6.4, 8.479], [9.908, 4.815, 6.2], [5.872, 1.86, 6.056], [9.668, 9.996, 11.301], [5.21, 6.528, 7.628], [1.202, 7.804, 9.996], [7.225, 10.359, 14.37], [7.77, 8.082, 8.121], [5.23, 7.19, 10.938], [9.215, 6.784, 9.851], [9.162, 8.438, 5.873], [3.307, 0.58, 8.001], [7.823, 6.791, 9.066], [10.144, 0.342, 12.541], [0.957, 3.344, 12.643], [0.934, 4.253, 6.095], [2.768, 4.927, 11.692], [4.21, 3.451, 8.887], [7.201, 0.954, 9.855], [7.117, 4.267, 12.362], [1.103, 9.223, 9.165], [5.193, 10.268, 11.862], [0.987, 2.714, 5.473], [4.892, 3.472, 10.439], [1.383, 4.032, 7.624], [1.86, 5.415, 5.462], [4.829, 0.07, 7.75], [1.119, 3.441, 10.096], [8.275, 10.417, 10.55], [2.594, 0.757, 6.546], [7.766, 3.491, 6.542], [8.048, 1.261, 14.172], [0.278, 0.039, 5.666], [2.464, 6.873, 5.932], [3.706, 0.222, 12.27], [0.528, 1.597, 7.855], [10.446, 7.155, 10.781], [1.073, 1.298, 6.325], [7.179, 3.434, 16.518], [9.397, 3.241, 15.088], [7.694, 5.444, 19.798], [2.342, 8.704, 23.244], [0.871, 8.707, 21.85], [2.09, 0.822, 15.633], [8.842, 8.715, 21.643], [2.343, 1.702, 23.243], [9.167, 8.523, 19.39], [8.072, 8.722, 17.682], [7.56, 7.347, 19.868], [1.196, 10.456, 23.664], [9.719, 10.482, 19.927], [2.342, 5.2, 23.241], [10.259, 3.454, 22.128], [1.858, 1.033, 18.479], [7.596, 5.206, 23.228], [3.64, 6.953, 23.614], [5.005, 6.955, 22.138], [3.413, 1.7, 19.528], [3.639, 10.454, 23.619], [7.582, 3.266, 19.797], [9.675, 2.646, 17.611], [3.067, 8.936, 17.715], [8.842, 1.705, 21.646], [6.636, 0.275, 15.825], [0.874, 5.203, 21.845], [5.003, 10.454, 22.14], [0.644, 5.128, 19.162], [3.759, 4.874, 17.245], [4.585, 1.87, 17.894], [2.274, 6.501, 19.166], [3.588, 8.708, 21.658], [9.088, 5.301, 18.398], [10.288, 6.869, 20.072], [4.775, 3.325, 20.004], [0.132, 8.508, 17.939], [6.118, 8.706, 21.844], [5.006, 3.454, 22.138], [9.085, 1.921, 19.428], [2.323, 3.756, 19.226], [6.12, 1.703, 21.851], [10.286, 3.489, 20.075], [10.261, 6.955, 22.126], [3.167, 8.312, 19.6], [8.893, 6.958, 23.596], [6.45, 10.453, 23.662], [7.595, 8.706, 23.23], [8.846, 5.207, 21.643], [3.949, 5.128, 19.152], [1.195, 3.455, 23.664], [8.891, 10.458, 23.606], [3.592, 1.702, 21.657], [4.313, 10.357, 19.925], [1.375, 10.164, 17.017], [0.888, 8.656, 15.511], [7.597, 1.704, 23.234], [10.257, 10.458, 22.131], [3.64, 3.45, 23.614], [9.407, 8.487, 16.193], [6.228, 3.032, 18.289], [6.12, 5.206, 21.844], [6.451, 3.458, 23.659], [1.198, 6.952, 23.659], [4.651, 7.102, 19.892], [8.89, 3.456, 23.599], [9.363, 4.641, 16.484], [3.592, 5.201, 21.657], [8.487, 1.63, 16.244], [0.874, 1.706, 21.849], [6.452, 6.957, 23.657], [7.5, 1.298, 18.187], [5.001, 6.229, 12.219], [3.395, 2.534, 12.419], [9.8, 0.099, 16.401], [6.215, 10.142, 13.139], [8.006, 6.802, 13.244], [6.124, 3.338, 14.394], [5.595, 2.214, 12.546], [1.745, 9.898, 13.632], [2.307, 2.996, 16.89], [9.408, 2.487, 12.93], [4.138, 4.274, 13.817], [5.848, 9.921, 17.874], [2.38, 6.748, 16.23], [0.785, 4.918, 17.089], [9.067, 6.431, 15.527], [6.064, 5.068, 18.689]]}, "structure_after_r2SCAN": {"cell_angstrom": [10.5, 10.5, 29.0], "elements": "O O Si O Si O Si O O O O Si O Si O O Si O O O O O O Si O O O O Si O O O Si Si Si O O Si O O Si O Si O O Si Si O O Si O Si Si O Si Si O O O O O O O O O O O Si O O Si Si O O Hf Hf O O O Hf Hf O O O O Hf Hf O Hf O Hf Hf O O O O O O O Hf Hf O O O O O O O O O Hf Hf O O O Hf Hf O O Hf O Hf O O O O Hf O Hf Hf O Hf Hf O O O O O Hf O Hf O O O O Ca O O Sr Ca O Sr Ca Ca O Sr Sr O O O", "tags": "0000110011101101010100000011000010000101101100111010111101000110010010101112212211121221222121112122111121111221121212222122211122211222121212211111111111111111", "positions_angstrom": [[2.664, 7.051, 7.552], [5.564, 3.476, 8.024], [6.219, 0.589, 7.054], [2.446, 10.055, 8.964], [3.536, 5.73, 12.892], [5.681, 0.59, 10.343], [6.163, 3.412, 6.523], [1.375, 8.033, 5.519], [7.814, 8.946, 14.219], [6.622, 6.746, 10.181], [9.754, 8.376, 11.729], [8.824, 4.387, 7.341], [5.279, 8.792, 11.141], [6.175, 3.234, 11.413], [7.292, 1.156, 8.166], [0.256, 5.779, 11.496], [5.41, 6.345, 6.03], [3.946, 7.092, 9.882], [6.736, 7.254, 5.72], [0.137, 10.201, 10.019], [0.376, 8.959, 7.771], [8.032, 5.595, 8.021], [9.531, 3.603, 8.581], [0.558, 3.048, 8.603], [3.46, 4.846, 8.602], [6.916, 9.828, 6.319], [2.706, 6.899, 13.589], [7.389, 2.467, 10.546], [0.179, 8.973, 6.172], [4.008, 6.889, 5.336], [3.392, 2.081, 8.624], [5.607, 4.732, 5.706], [1.221, 4.428, 11.456], [7.649, 8.38, 6.511], [3.836, 6.4, 8.479], [9.908, 4.815, 6.2], [5.872, 1.86, 6.056], [9.625, 10.027, 11.266], [5.21, 6.528, 7.628], [1.183, 7.847, 10.01], [6.977, 10.359, 14.123], [7.77, 8.082, 8.121], [5.198, 7.253, 10.868], [9.188, 6.799, 9.856], [9.162, 8.438, 5.873], [3.307, 0.58, 8.001], [7.81, 6.79, 9.06], [10.187, 0.374, 12.46], [0.943, 3.42, 12.646], [0.934, 4.253, 6.095], [2.735, 5.008, 11.583], [4.21, 3.451, 8.887], [7.166, 1.004, 9.848], [6.979, 4.383, 12.243], [1.083, 9.253, 9.164], [5.007, 10.328, 11.652], [0.987, 2.714, 5.473], [4.863, 3.534, 10.4], [1.383, 4.032, 7.624], [1.86, 5.415, 5.462], [4.829, 0.07, 7.75], [1.097, 3.435, 10.097], [8.192, 10.442, 10.578], [2.594, 0.757, 6.546], [7.766, 3.491, 6.542], [7.888, 1.177, 13.871], [0.278, 0.039, 5.666], [2.464, 6.873, 5.932], [3.498, 0.261, 11.942], [0.528, 1.597, 7.855], [10.42, 7.188, 10.779], [1.073, 1.298, 6.325], [6.883, 3.523, 16.328], [8.99, 3.276, 14.818], [7.189, 5.487, 19.504], [1.831, 8.71, 22.928], [0.361, 8.713, 21.534], [1.84, 0.733, 15.248], [8.332, 8.721, 21.327], [1.833, 1.708, 22.927], [8.746, 8.543, 19.074], [7.707, 8.76, 17.336], [7.103, 7.392, 19.485], [0.685, 10.461, 23.348], [9.284, 10.493, 19.627], [1.832, 5.206, 22.925], [9.749, 3.459, 21.812], [1.471, 1.043, 18.101], [7.086, 5.212, 22.912], [3.13, 6.959, 23.297], [4.495, 6.96, 21.822], [2.996, 1.688, 19.202], [3.129, 10.459, 23.302], [7.14, 3.292, 19.504], [9.343, 2.624, 17.332], [2.7, 8.9, 17.378], [8.332, 1.71, 21.33], [6.417, 0.311, 15.576], [0.364, 5.209, 21.529], [4.493, 10.46, 21.824], [0.186, 5.142, 18.903], [3.274, 4.824, 16.959], [4.225, 1.81, 17.616], [1.821, 6.506, 18.842], [3.078, 8.714, 21.342], [8.627, 5.294, 18.146], [9.821, 6.887, 19.762], [4.321, 3.323, 19.688], [-0.237, 8.526, 17.657], [5.607, 8.711, 21.528], [4.496, 3.459, 21.821], [8.651, 1.93, 19.144], [1.859, 3.746, 18.946], [5.61, 1.708, 21.535], [9.822, 3.499, 19.778], [9.751, 6.96, 21.81], [2.727, 8.316, 19.279], [8.382, 6.964, 23.28], [5.939, 10.458, 23.346], [7.084, 8.712, 22.913], [8.335, 5.212, 21.327], [3.481, 5.118, 18.852], [0.685, 3.46, 23.348], [8.381, 10.463, 23.29], [3.081, 1.707, 21.341], [3.852, 10.34, 19.617], [1.049, 10.151, 16.651], [0.545, 8.597, 15.213], [7.087, 1.709, 22.917], [9.747, 10.463, 21.814], [3.13, 3.456, 23.297], [9.073, 8.481, 15.902], [5.815, 3.037, 18.022], [5.61, 5.212, 21.527], [5.94, 3.464, 23.343], [0.688, 6.958, 23.343], [4.191, 7.099, 19.59], [8.38, 3.462, 23.283], [8.913, 4.656, 16.252], [3.081, 5.206, 21.341], [8.181, 1.604, 15.975], [0.363, 1.711, 21.532], [5.941, 6.962, 23.341], [7.117, 1.315, 17.892], [4.955, 6.395, 12.215], [3.222, 2.5, 12.562], [9.507, 0.108, 16.097], [5.827, 10.192, 13.032], [7.744, 6.73, 13.003], [6.002, 3.585, 14.253], [5.456, 2.318, 12.526], [1.718, 9.602, 13.366], [1.753, 3.017, 16.657], [9.36, 2.454, 12.799], [3.981, 4.451, 13.769], [5.465, 9.927, 17.581], [1.98, 6.707, 15.999], [0.336, 4.94, 16.834], [8.682, 6.433, 15.266], [5.588, 5.076, 18.375]]}, "run_times": ["melt and quench of 2 cells with the learned potential PET-MAD, 64 runs (160 atoms): 1,929 to 5,325 s each on 4 vCPUs (AMD EPYC, Intel Xeon).", "r²SCAN relaxation, 127 runs (160 atoms): 106 to 887 s each on 16 vCPUs (AMD EPYC, Intel Xeon).", "HSE06 single point, 4 runs (160 atoms): 398 to 723 s each on 16 vCPUs (AMD EPYC, Intel Xeon)."]}